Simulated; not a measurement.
{"formula": "Rb3EuSb2O6", "space_group": "P-3m1", "property": "refractive index and optical absorption", "method": {"name": "r²SCAN by independent particles, moved to HSE06's gap, without excitons, local fields, phonons or spin–orbit coupling", "program": "dft", "known_error": "We have no test on magnets, and in our tests on 54 other crystals with direct gaps over 1.2 eV, it missed the refractive index measured below the gap by 3% on average."}, "notes": ["Spin–orbit coupling, which is left out, splits a partly filled f shell, and may change the gap and this spectrum markedly.", "The onsets share the error of HSE06's gap. We have no test on trivalent europium, whose empty 4f level may set the gap, and in our tests on three chalcogenides of divalent europium, whose gaps start from 4f levels, HSE06 was 1 to 1.5 eV narrower than the measured gap.", "The remaining notes are on the crystal's structure and ground state.", "r²SCAN puts Eu's filled 4f levels too high, which narrows the gap of a compound of divalent Eu or closes it, and its volume can be 5% too small. It also binds trivalent Eu too weakly, by about 0.6 eV for each Eu atom beyond its usual error, in our test against measurement.", "Beside the open 4f shell of trivalent Ce, Eu or Yb, the gap in r²SCAN usually opens at the 4f levels, and was 4 to 8 times too narrow in our tests on five oxides.", "r²SCAN can choose the wrong magnetic order, or give one to a crystal that really has none."], "caution": "The crystal's structure or ground state is in some doubt; see the notes after the results.", "values": {"refractive_index_at_long_wavelengths": 1.84, "electronic_permittivity": 3.37, "refractive_index_at_589_nm": 1.93, "refractive_index_at_589_nm_by_polarisation": {"across c": 1.97, "along c": 1.83}, "birefringence_at_long_wavelengths": 0.09, "birefringence_at_589_nm": 0.138, "abbe_number": null, "onset_of_direct_absorption_at_1_per_μm_eV": 2.79, "onset_above_band_gap_eV": 0.27, "onset_of_direct_absorption_at_10_per_μm_eV": 2.81, "direct_absorption_at_589_nm_per_μm": 0, "efficiency_of_an_ideal_solar_cell_0.5_μm_thick_by_direct_absorption_percent": 6.1}, "structure": {"cell": {"a": 6.205, "c": 7.461}, "sites": [["Rb", "1a", 0, 0, 0], ["Rb", "2d", "1/3", "2/3", 0.3445], ["Eu", "1b", 0, 0, 0.5], ["Sb", "2d", "1/3", "2/3", 0.807], ["O", "6i", 0.1748, 0.8252, 0.6841]], "relaxed_in": "r²SCAN", "starting_structure": "a guess, made by putting other elements into another crystal's structure, and relaxing or resizing it with learned potentials"}, "ground_state": {"method": "r²SCAN", "program": "dft", "energy_above_hull_meV_per_atom": 0, "magnetic_order": "ferromagnetic", "kind_of_order_is_decided_in_this_method": false}, "notes_on_the_results": {"notes": ["Every transition is moved up by 2.17 eV, which makes the least direct gap 2.79 eV, as in HSE06. The band gap in HSE06 is 2.52 eV, and without a phonon or the flip of a spin nothing is absorbed between the two.", "The transition across r²SCAN's least direct gap, at M, is forbidden or nearly so: its Kane energy 2|p|²/m is under 0.01 eV. The first transition at that point whose mean Kane energy is 1 eV or more lies 2.96 eV higher. But absorption is strong just above that gap, so the transition across the least direct gap doesn't describe the edge.", "Up to 10 eV, the mean ε₂, smoothed by 0.1 eV, has 5 peaks, of which the lowest in energy and the most prominent are 1.8 at 2.9 eV, 2.4 at 3.4 eV, 2.6 at 6.2 eV and 4.1 at 8.8 eV.", "The mean index rises by 0.1413 from 656 to 486 nm, for an Abbe number of 6.6, which doesn't count, since with the flip of a spin the crystal could absorb some of that light across its band gap.", "Sunlight (AM1.5G) offers 5.9 mA/cm² above the band gap of 2.52 eV, of which a film 500 nm thick on a mirror, with no reflection at its front, absorbs 3.0 by direct transitions. With only the radiative loss of a perfect absorber with that gap, a film's efficiency would be 6.1%. That is as uncertain as the absorption near the edge.", "The shift exceeds the gap that it corrects, so the strength of the absorption near the edge is uncertain. Where that absorption is strong, the index is uncertain too, even at long wavelengths. In a magnet one shift for all transitions is crude, and those within an ion's own shell, which colour many such crystals, are missing. Local fields, which are strong in a molecule or a molecular ion, would lower the index most along its bonds, and can halve the birefringence. If p, d or f levels of Sb form a band edge, spin–orbit coupling mixes them, which can brighten a weak or forbidden transition, though not one that parity forbids. r²SCAN misplaces the f levels of Eu, so the transitions from or to them are unreliable.", "The remaining notes are on the crystal's structure and ground state.", "Its Eu has a moment of about 6 μB, which marks it as trivalent, or nearly so. The real trivalent ion has no moment in its ground state, since its orbital moment, which is left out here, cancels its spin. r²SCAN also puts its one empty majority-spin 4f level at or just above the Fermi level, which closes any real gap or makes it far too narrow.", "The magnetic order is undecided, since the lowest states are too close to rank with confidence."]}, "run_times": {"this_property": ["HSE06 single point with band energies (12 atoms, 36 k-points, bands at 4 k-points, spin-polarised): 45 s on 16 vCPUs (Intel Xeon).", "r²SCAN single point with independent-particle optics (12 atoms, 144 k-points, 118 bands, k·p interpolation between the k-points, spin-polarised): 1.9 min on 4 vCPUs (Intel Xeon).", "r²SCAN single point with independent-particle optics (12 atoms, 144 k-points, 1 k-point for the optics, 30 empty bands, spin-polarised): 92 s on 4 vCPUs (Intel Xeon).", "Together these used 26 vCPU-minutes."]}}